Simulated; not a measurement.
{"formula": "YScO3", "space_group": "P6_3cm", "property": "vacancy", "of": {"defect": "Sc vacancy", "charge": 0}, "method": {"name": "r²SCAN supercell, relaxed in a fixed cell", "program": "dft", "known_error": "In 25 pure metals the vacancy's energy was 0.3 eV from the measured one on average and up to 1.1 eV off, and five vacancies other than O's in compounds with a gap were 0.2 to 1.1 eV too low; no alloy or metallic compound was checked, and of magnetic compounds only two oxides, whose O vacancies were 0.3 and 0.9 eV too high."}, "notes": ["It is in a supercell of 90 atoms that repeats every 10.7 Å.", "In the compound the chemical potential of Sc is at most its element's, and wherever it is lower, the vacancy costs less by as much.", "Only the neutral defect was calculated, though in a crystal with a gap a charged one may cost less.", "The remaining notes are on the crystal's structure and ground state.", "The gap in r²SCAN is typically 20 to 30% too narrow, by our tests."], "caution": "Some of these results are doubtful; see the notes after them.", "structure": {"cell": {"a": 6.168, "c": 12.178}, "sites": [["Y", "2a", 0, 0, 0], ["Y", "4b", "1/3", "2/3", 0.0382], ["Sc", "6c", 0.3337, 0, 0.2726], ["O", "2a", 0, 0, 0.2979], ["O", "4b", "1/3", "2/3", 0.2532], ["O", "6c", 0.3081, 0, 0.105], ["O", "6c", 0.3588, 0, 0.4392]], "relaxed_in": "r²SCAN", "starting_structure": "a calculated one from the Materials Project"}, "values": {"formation_energy_with_its_atom_put_in_its_element_eV": 13.05, "the_same_with_no_atom_moved_eV": 14.56, "element_as": "hcp Sc (space group P6_3/mmc, ferromagnetic in r²SCAN, unlike the real metal; the moments lower that metal by about 40 meV per Sc atom)", "change_of_net_moment_muB": 1.0}, "ground_state": {"method": "r²SCAN", "program": "dft", "energy_above_hull_meV_per_atom": 24, "magnetic_order": "none"}, "notes_on_the_results": {"notes": ["Relaxing moves the nearest atoms: 5 O by between 0.41 Å inwards and 0.28 Å outwards. That counts only the distance from the site, and the whole move is up to 1.73 Å. The distances that shorten by 0.4 Å or more, to under 3.6 Å, are 1 O–Sc from 3.98 to 2.33 Å, 1 O–O from 3.01 to 1.35 Å, 1 O–Sc from 4.10 to 3.20 Å, 1 O–Sc from 3.98 to 3.36 Å, 1 O–O from 3.43 to 2.53 Å, 1 O–O from 4.31 to 3.15 Å and 2 more, which may include new bonds.", "The crystal's gap in r²SCAN is 3.68 eV, and the vacancy leaves 1.0 electrons in it, about 0.3 eV above the valence band, and 1.0 empty states in it, about 1.0 eV above the valence band. Further filled levels lie up to about 0.2 eV above the valence band.", "Many real oxides, nitrides and halides trap a hole on one or two anions beside a cation's vacancy, and a functional without exact exchange tends to spread it. So such a vacancy's empty levels may lie much deeper in the gap, and nothing here shows that it is a shallow acceptor.", "A learned potential (PET-OMat) gave DFT its first guess. It also pushed the atoms around this vacancy to look for other minima, and the lowest that it reached in that way led DFT to the form that counts. Such a search can miss a still lower one. Eight further starting structures for DFT had a new bond between two of the vacancy's anions, or one anion moved into the empty site. Those gave no clearly lower form. Also relaxed: the same site from a starting structure with bonded anions, 0.12 eV higher (its largest move is O's 1.33 Å, its shortest new contact is O–O at 1.33 Å and its highest filled level lies about 0.3 eV above the valence band); the same site from a starting structure with bonded anions, 0.39 eV higher (its largest move is O's 1.25 Å and its shortest new contact is O–O at 1.33 Å); the same site from a starting structure with bonded anions, 0.45 eV higher (its largest move is O's 1.37 Å, its shortest new contact is O–O at 1.34 Å and its highest filled level lies about 0.4 eV above the valence band); the same site from its first guess, 0.48 eV higher.", "The remaining notes are on the crystal's structure and ground state.", "Another structure of this formula, one from the Materials Project in space group Pnma, lies 9 meV per atom below the crystal."]}, "run_times": {"this_property": ["The learned potential PET-OMat, relaxations of a supercell with a vacancy (89 atoms, 1 defect position): 57 s on 16 vCPUs (AMD EPYC).", "r²SCAN relaxation in a fixed cell, 23 runs (2×2×2 k-mesh): from 22 s (89 atoms, 5 steps) to 4.3 min (89 atoms, spin-polarised, 9 steps) on 16 vCPUs, summing to 38 min.", "r²SCAN single point, 25 runs (89 atoms, spin-polarised): from 22 s (2×2×2 k-mesh) to 2.8 min (3×3×3 k-mesh) on 16 vCPUs, summing to 30 min.", "r²SCAN single point, 2 runs (30 atoms): 9 s (24 k-points) and 15 s (81 k-points) on 4 vCPUs (AMD EPYC).", "Together these used 18 vCPU-hours.", "Its runs, timed or not, include those on the perfect crystal, but not any shared ones behind its element's energy."]}}